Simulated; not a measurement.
{"material": "amorphous Ga₀.₉Ti₀.₁O₁.₁₃N₀.₂₈ on GaAs", "family": "amorphous insulators on silicon, germanium and other cubic channels", "design": {"channel": "GaAs", "host": "Ga", "guest": "Ti", "share": 0.1, "nitrogen": 0.2}, "what": "one cell of amorphous Ga₀.₉Ti₀.₁O₁.₁₃N₀.₂₈", "formula": "Ga46Ti5N14O58", "method": "Quenched from the melt with the learned potential PET-MAD, which also gave the vibrations, and relaxed with its cell in r²SCAN (our DFT code). The gap with vibrations is from one snapshot, so its difference from the gap at rest is noisy. A gap is at Γ. It passes over one filled level for every 20 anions, and up to as many empty ones that are spread over fewer than ten atoms. The optical permittivity is from r²SCAN in VASP.", "check_against_measurements": {"summary": "This method failed its check, against internal photoemission from one group on 12 channels and photoemission from seven groups on silicon. Between channels, a change in the insulator's conduction edge over the channel's valence edge was 0.68 eV off (root mean square), where 0.5 was allowed and predicting no change gives 0.70. A change of insulator was 0.69 eV off for electrons, against 0.64, and 0.87 for holes, against 0.92. Without silica, both were about twice as far off as predicting no change. Against internal photoemission, the conduction edges of insulators other than silica lay 0.5 eV too low on silicon, on average, and 0.5 eV too high on germanium. Barriers for holes were 0.7 eV too high on average, and Al₂O₃'s and HfO₂'s on silicon 0.9 to 2.3 eV too high. Nine of the alloy channels weren't compared, SiGe among them. The channel's gap, which the barrier for electrons subtracts, is unchecked, as are the density, the permittivity and the bonds.", "properties": {}}, "caveats": ["By our own rule, a cell is partly crystallised if its cations' strongest Bragg peak is over half a perfect crystal's. Glassy ones have 0.15 to 0.4 of it, and some lie between.", "The hybrid's gaps of these glasses can miss those of real films by about 2 eV either way. Silica's is 9.9 eV against a measured 8.9 (Afanas'ev and Stesmans, 2000)."], "quench_ps": 14.7, "partly_crystallised": false, "density_g_cm3": 4.958, "optical_permittivity_zz": 3.958, "gap_ev": {"r2scan": 2.457, "hse06": 3.413, "dielectric_dependent_pbe0": 4.166, "dielectric_dependent_pbe0_with_vibrations": 4.007}, "cations": {"Ga": {"anions_around": 4.261, "median_bond_angstrom": 1.896}, "Ti": {"anions_around": 5.0, "median_bond_angstrom": 1.945}}, "largest_force_left_ev_angstrom": 0.061, "structure_from_learned_potential": {"lattice_angstrom": [[11.533, 0.0, 0.0], [0.0, 11.533, 0.0], [0.0, 0.0, 11.533]], "sites_fractional": [["O", 0.8705, 0.6278, 0.0337], ["O", 0.1037, 0.4529, 0.6933], ["Ga", 0.3707, 0.4827, 0.9387], ["N", 0.833, 0.3704, 0.0404], ["Ga", 0.2612, 0.3793, 0.6821], ["O", 0.8738, 0.0481, 0.9575], ["O", 0.3049, 0.8636, 0.0669], ["Ga", 0.373, 0.183, 0.2841], ["Ga", 0.7936, 0.1072, 0.3574], ["O", 0.0648, 0.3861, 0.1648], ["O", 0.4359, 0.0323, 0.3033], ["O", 0.2913, 0.5081, 0.7905], ["Ga", 0.6438, 0.7732, 0.5613], ["Ga", 0.4086, 0.9046, 0.188], ["O", 0.6125, 0.5104, 0.2981], ["Ga", 0.4758, 0.0073, 0.9308], ["O", 0.9826, 0.938, 0.67], ["Ti", 0.6052, 0.3592, 0.3314], ["O", 0.3722, 0.5263, 0.5683], ["Ga", 0.7996, 0.3464, 0.8689], ["O", 0.7359, 0.2658, 0.2843], ["O", 0.253, 0.2157, 0.1879], ["O", 0.2661, 0.3998, 0.0129], ["Ga", 0.9051, 0.9832, 0.1156], ["O", 0.5079, 0.4102, 0.8941], ["O", 0.6406, 0.9764, 0.9033], ["Ga", 0.2931, 0.998, 0.4167], ["O", 0.4137, 0.2997, 0.684], ["N", 0.4153, 0.1471, 0.8855], ["N", 0.7901, 0.1743, 0.5123], ["O", 0.8975, 0.9934, 0.4336], ["Ga", 0.6908, 0.1605, 0.6463], ["Ga", 0.5981, 0.5153, 0.8097], ["O", 0.6848, 0.1645, 0.0609], ["O", 0.0383, 0.8413, 0.2983], ["O", 0.2901, 0.7661, 0.6496], ["Ga", 0.9063, 0.0721, 0.581], ["Ga", 0.5344, 0.782, 0.817], ["O", 0.8808, 0.3578, 0.6426], ["N", 0.4822, 0.3632, 0.4472], ["Ga", 0.722, 0.8606, 0.9917], ["O", 0.4912, 0.0088, 0.091], ["Ga", 0.0295, 0.3025, 0.7142], ["Ti", 0.7347, 0.5688, 0.393], ["N", 0.2818, 0.4739, 0.281], ["O", 0.5358, 0.7919, 0.2027], ["Ga", 0.005, 0.3589, 0.0062], ["O", 0.2632, 0.6886, 0.4109], ["Ga", 0.3882, 0.9079, 0.6666], ["O", 0.9903, 0.3368, 0.4071], ["Ga", 0.2682, 0.718, 0.0152], ["O", 0.3321, 0.1628, 0.442], ["Ga", 0.0476, 0.9734, 0.3887], ["Ga", 0.3247, 0.4397, 0.4293], ["O", 0.4157, 0.8893, 0.8355], ["O", 0.1251, 0.0545, 0.8409], ["O", 0.5554, 0.1181, 0.5624], ["N", 0.0701, 0.9883, 0.1243], ["O", 0.0488, 0.5892, 0.3246], ["Ga", 0.3603, 0.6282, 0.6967], ["Ga", 0.5387, 0.677, 0.0867], ["O", 0.8988, 0.1303, 0.208], ["O", 0.6399, 0.5565, 0.0796], ["O", 0.8424, 0.5694, 0.5399], ["O", 0.8047, 0.7104, 0.3547], ["Ga", 0.2071, 0.6167, 0.2843], ["Ga", 0.2707, 0.1356, 0.8192], ["O", 0.6231, 0.4341, 0.6639], ["N", 0.9488, 0.2767, 0.8543], ["N", 0.6598, 0.0328, 0.3035], ["Ga", 0.5487, 0.0003, 0.4347], ["Ti", 0.0939, 0.1344, 0.1849], ["O", 0.2824, 0.0329, 0.6852], ["Ga", 0.4406, 0.2309, 0.5425], ["Ga", 0.9216, 0.6867, 0.6143], ["Ga", 0.8004, 0.2455, 0.1393], ["N", 0.784, 0.8794, 0.1372], ["O", 0.7916, 0.7812, 0.6343], ["O", 0.9739, 0.6508, 0.7618], ["O", 0.4122, 0.936, 0.5069], ["Ti", 0.788, 0.5212, 0.1067], ["O", 0.5113, 0.2481, 0.2349], ["O", 0.0473, 0.4951, 0.9331], ["Ga", 0.1594, 0.8614, 0.1767], ["Ga", 0.1205, 0.0261, 0.6739], ["O", 0.8204, 0.8054, 0.8708], ["Ga", 0.1914, 0.7708, 0.5179], ["Ga", 0.7806, 0.4792, 0.6575], ["O", 0.3994, 0.6211, 0.0248], ["N", 0.676, 0.2321, 0.8041], ["O", 0.6163, 0.6229, 0.5029], ["Ga", 0.5303, 0.4898, 0.5484], ["O", 0.7248, 0.4106, 0.4507], ["N", 0.1203, 0.1147, 0.3502], ["O", 0.1635, 0.9333, 0.5054], ["O", 0.1948, 0.6851, 0.8822], ["N", 0.5041, 0.6352, 0.7656], ["O", 0.5566, 0.8518, 0.6693], ["O", 0.7867, 0.0386, 0.7029], ["O", 0.193, 0.2665, 0.7718], ["Ga", 0.991, 0.4473, 0.29], ["Ga", 0.8576, 0.6429, 0.8772], ["Ga", 0.5858, 0.1082, 0.1773], ["Ga", 0.1162, 0.2315, 0.4676], ["N", 0.7654, 0.5124, 0.8222], ["O", 0.8399, 0.5002, 0.2612], ["O", 0.0303, 0.7337, 0.5139], ["O", 0.2722, 0.9027, 0.2847], ["N", 0.0464, 0.1653, 0.6055], ["O", 0.6329, 0.858, 0.429], ["O", 0.0653, 0.2101, 0.0395], ["Ga", 0.7264, 0.1098, 0.9097], ["Ga", 0.8539, 0.3196, 0.4892], ["O", 0.2251, 0.3459, 0.5198], ["Ti", 0.1131, 0.5633, 0.8181], ["Ga", 0.6833, 0.8667, 0.2681], ["Ga", 0.5056, 0.2625, 0.8223], ["Ga", 0.0063, 0.1321, 0.9107], ["Ga", 0.8433, 0.8943, 0.7399], ["Ga", 0.233, 0.3783, 0.1619], ["Ga", 0.9641, 0.7181, 0.3607], ["O", 0.6008, 0.7609, 0.9622], ["O", 0.1755, 0.6999, 0.1489]]}, "structure_after_r2scan": {"lattice_angstrom": [[11.409, 0.092, -0.198], [0.092, 11.697, -0.052], [-0.198, -0.052, 11.476]], "sites_fractional": [["O", 0.8737, 0.6265, 0.0359], ["O", 0.1045, 0.4523, 0.6931], ["Ga", 0.3749, 0.4821, 0.9436], ["N", 0.8322, 0.3672, 0.0396], ["Ga", 0.2639, 0.3823, 0.6822], ["O", 0.8765, 0.0514, 0.9581], ["O", 0.3002, 0.8611, 0.0667], ["Ga", 0.3723, 0.1856, 0.2866], ["Ga", 0.7855, 0.11, 0.3611], ["O", 0.0643, 0.3954, 0.1605], ["O", 0.4273, 0.0339, 0.3005], ["O", 0.2939, 0.5095, 0.794], ["Ga", 0.6388, 0.7734, 0.558], ["Ga", 0.4066, 0.9052, 0.1876], ["O", 0.6053, 0.5086, 0.2951], ["Ga", 0.4786, 0.0068, 0.9284], ["O", 0.9829, 0.9385, 0.6726], ["Ti", 0.6023, 0.3608, 0.3307], ["O", 0.3668, 0.5225, 0.5728], ["Ga", 0.7998, 0.3449, 0.8683], ["O", 0.7357, 0.2635, 0.2853], ["O", 0.2439, 0.2187, 0.196], ["O", 0.276, 0.3943, 0.0147], ["Ga", 0.9048, 0.987, 0.1166], ["O", 0.5128, 0.4117, 0.8946], ["O", 0.6435, 0.9767, 0.9024], ["Ga", 0.2837, 0.0027, 0.4117], ["O", 0.4176, 0.3021, 0.6849], ["N", 0.4217, 0.1491, 0.8875], ["N", 0.7891, 0.1786, 0.5148], ["O", 0.8943, 0.9972, 0.4338], ["Ga", 0.6923, 0.1631, 0.6473], ["Ga", 0.6007, 0.5137, 0.8088], ["O", 0.684, 0.1632, 0.0618], ["O", 0.0338, 0.8388, 0.2978], ["O", 0.2924, 0.7664, 0.65], ["Ga", 0.906, 0.073, 0.5835], ["Ga", 0.5355, 0.7802, 0.815], ["O", 0.8877, 0.3614, 0.6373], ["N", 0.483, 0.3666, 0.4478], ["Ga", 0.7258, 0.8605, 0.9912], ["O", 0.4899, 0.0055, 0.0896], ["Ga", 0.034, 0.3012, 0.7144], ["Ti", 0.7301, 0.569, 0.3911], ["N", 0.28, 0.4733, 0.2813], ["O", 0.5387, 0.7948, 0.2009], ["Ga", 0.0055, 0.3584, 0.0048], ["O", 0.2606, 0.6827, 0.4144], ["Ga", 0.3884, 0.9078, 0.6639], ["O", 0.9909, 0.3282, 0.3998], ["Ga", 0.2658, 0.7171, 0.0153], ["O", 0.3357, 0.1686, 0.4432], ["Ga", 0.0435, 0.9679, 0.3916], ["Ga", 0.319, 0.4375, 0.4316], ["O", 0.4175, 0.8891, 0.8351], ["O", 0.1296, 0.0603, 0.8422], ["O", 0.557, 0.1189, 0.5612], ["N", 0.0721, 0.9873, 0.1269], ["O", 0.0459, 0.5882, 0.3225], ["Ga", 0.3581, 0.6278, 0.6998], ["Ga", 0.5421, 0.681, 0.0852], ["O", 0.9034, 0.1328, 0.209], ["O", 0.6422, 0.5588, 0.0791], ["O", 0.8378, 0.572, 0.5401], ["O", 0.7995, 0.7068, 0.3498], ["Ga", 0.2044, 0.615, 0.2835], ["Ga", 0.2746, 0.1387, 0.8181], ["O", 0.6265, 0.4367, 0.6608], ["N", 0.9522, 0.2776, 0.8529], ["N", 0.6544, 0.0334, 0.3031], ["Ga", 0.5435, 0.001, 0.4333], ["Ti", 0.0895, 0.1304, 0.1884], ["O", 0.2845, 0.0331, 0.6875], ["Ga", 0.4457, 0.2362, 0.5426], ["Ga", 0.9192, 0.6889, 0.6128], ["Ga", 0.8, 0.2469, 0.1407], ["N", 0.7864, 0.8842, 0.1395], ["O", 0.7897, 0.7845, 0.6324], ["O", 0.9712, 0.6475, 0.7609], ["O", 0.4077, 0.9421, 0.5054], ["Ti", 0.7916, 0.5198, 0.104], ["O", 0.5084, 0.2473, 0.2337], ["O", 0.0481, 0.4928, 0.9324], ["Ga", 0.158, 0.8571, 0.1794], ["Ga", 0.1222, 0.0227, 0.6754], ["O", 0.8237, 0.8055, 0.871], ["Ga", 0.1903, 0.7701, 0.5172], ["Ga", 0.7854, 0.4799, 0.6581], ["O", 0.401, 0.6223, 0.0247], ["N", 0.6782, 0.2325, 0.8052], ["O", 0.6095, 0.6251, 0.4972], ["Ga", 0.5277, 0.4954, 0.5477], ["O", 0.7257, 0.4127, 0.4469], ["N", 0.1314, 0.0995, 0.3562], ["O", 0.1605, 0.9288, 0.5098], ["O", 0.1912, 0.6844, 0.88], ["N", 0.509, 0.6351, 0.7608], ["O", 0.5548, 0.85, 0.6685], ["O", 0.7866, 0.0392, 0.7031], ["O", 0.1986, 0.2702, 0.7711], ["Ga", 0.9923, 0.4454, 0.2909], ["Ga", 0.8598, 0.6429, 0.8786], ["Ga", 0.5825, 0.1094, 0.1737], ["Ga", 0.1203, 0.2238, 0.4693], ["N", 0.7702, 0.5107, 0.8233], ["O", 0.8371, 0.4963, 0.2608], ["O", 0.0273, 0.7326, 0.5132], ["O", 0.2749, 0.8915, 0.2888], ["N", 0.0482, 0.1628, 0.606], ["O", 0.6311, 0.8614, 0.4287], ["O", 0.0642, 0.2093, 0.045], ["Ga", 0.7259, 0.1097, 0.9103], ["Ga", 0.8555, 0.3187, 0.4852], ["O", 0.2219, 0.345, 0.5198], ["Ti", 0.1121, 0.56, 0.8182], ["Ga", 0.6836, 0.8704, 0.2679], ["Ga", 0.5081, 0.2639, 0.8253], ["Ga", 0.0083, 0.1334, 0.9115], ["Ga", 0.8435, 0.8954, 0.7404], ["Ga", 0.2319, 0.3773, 0.161], ["Ga", 0.9608, 0.7166, 0.3577], ["O", 0.605, 0.7611, 0.9622], ["O", 0.1735, 0.6981, 0.1474]]}, "run_times": ["r²SCAN and HSE06 on the channel's crystal in our DFT code (8 atoms): 46 s on 16 vCPUs (Intel Xeon).", "melt, quench and vibrations of the glass with PET-MAD, 6 runs (123 atoms): 1,016 to 3,246 s each on 4 vCPUs (AMD EPYC, Intel Xeon).", "r²SCAN relaxation of the glass in our DFT code, 6 runs (123 atoms): 162 to 761 s each on 16 vCPUs (AMD EPYC, Intel Xeon).", "levels of the glass in our DFT code, once with HSE06 and twice with dielectric-dependent PBE0, 6 runs (123 atoms): 412 to 1,396 s each on 16 vCPUs (AMD EPYC, Intel Xeon).", "melt and quench of the insulator on the channel with PET-MAD, 10 runs (258 atoms): 1,329 to 2,389 s each on 16 vCPUs (AMD EPYC).", "r²SCAN relaxation of the stack in our DFT code, 10 runs (258 atoms): 232 to 903 s each on 16 vCPUs (AMD EPYC, Intel Xeon)."]}